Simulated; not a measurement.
{"step": "HCOOH* → HCO* + OH*", "face": "Ru(0001)", "about": "Part of a network of reactions for the thermal atomic layer deposition of Ru on itself. The slab was cut from the crystal at rev-vdW-DF2's lattice (a = 2.711, c = 4.276 Å), and is 6.4 Å thick, with its lowest 50% of atoms held. In rev-vdW-DF2's tests of this slab with Cl, CO and an adatom, a finer k-mesh than the energies' moved an energy of adsorption by up to 0.01 eV (0.5%), a wider cell (where the site was the same) by 0.01 eV (0.6%), and more held layers by 0.07 eV (3.3%), where the percentages are of those energies' mean size.", "method": "Plane-wave PAW DFT in our DFT code. rev-vdW-DF2 made the structures and vibrations, from starts that learned potentials proposed, and r²SCAN+rVV10, optB88-vdW and RPBE are single points on those structures. optB88-vdW is close kin to rev-vdW-DF2, so their agreement shows little, and RPBE has no dispersion, so it binds large fragments too weakly. A star marks what is adsorbed. Each fragment is alone in its cell on a clean face, where a film that grows is crowded and rough. Energies are electronic, with no zero-point energy unless they say so. The slab is Ru64, with its lowest 32 atoms held, in a cell of 1.02 nm² by 22.5 Å, with a dipole correction. Its k-mesh is 2×2 shifted for structures and 3×3 shifted for energies, which are extrapolated from a Gaussian smearing of 0.2 eV. Each energy had a search for lower electronic states. rev-vdW-DF2's also tested for a magnet, and the other methods have spin only where it found one. Wavenumbers are with the slab held still, so by the reduced mass the stretch of a bond to one of its atoms is too low, by up to about half where that atom is much the lighter. Reactants and products are each at their lowest found, and apart, from runs that aren't among those timed here. Free molecules and solids were relaxed in rev-vdW-DF2 too, in cells and meshes of their own, and each method has one cutoff for them and the slab. Atoms count as bonded within 1.22 times the sum of their covalent radii plus 0.1 Å, and hollows of different stacking aren't told apart.", "search": "The learned potential PET-MAD began 18 scans and 40 guesses with the bonds half made, and refined the lowest, which it also tried at 24 other places. Another learned potential climbed from 32 copies of the lowest tops. DFT tried 1 of the lowest paths, and a lower one may exist. Moves between sites and conformers are taken to be faster than the step. One calculator jumped between all these structures, which is the likely cause of any warning on its trajectory's energy.", "known_errors": ["Against 15 barriers of small molecules on Ru, Rh, Ir and NiAl, derived from measurements (three are those of functionals that match molecular beams, one of them RPBE), the mean absolute error was 0.41 eV (46% of the mean size) in rev-vdW-DF2, 0.50 (55%) in r²SCAN+rVV10, 0.35 (39%) in optB88-vdW and 0.16 (18%) in RPBE. On average rev-vdW-DF2 put the 7 from the gas 0.56 eV (77%) too low, the 5 splittings on the surface 0.29 eV (31%) too low and the 3 recombinations 0.28 eV (22%) too high. In rev-vdW-DF2, 29 differences between them of over 0.2 eV (0.87 on average) were 58% off, and 86% had the right sign. So rev-vdW-DF2 missed our pass mark (0.2 eV and 25%, with differences under 50% off and 85% right in sign). RPBE met it. Trends between faces are barely tested. No measured case had a halogen, a precursor or a large ligand, or was on Mo or a silicide.", "A random 162 steps were searched again on PET-MAD alone, about three times as hard and from another seed. In rev-vdW-DF2 its top was over 0.1 eV lower (about 14% of a typical barrier) in 24, and that much higher in 11. Only 10 of the lower ones were converged saddles that lead to the products, and those were at most 0.5 eV lower.", "As a test of the program alone, VASP made r²SCAN+rVV10 single points on the same structures for 1099 steps of smaller fragments without spin. Its barriers differed from our DFT code's by a mean 0.004 eV (0.6% of their mean size), and by at most 0.03."], "outcome": "The top is a saddle that was converged on DFT's forces, with a negative curvature along its mode. DFT relaxations from its two sides gave the structures before and after it. Those could stop at 0.05 eV/Å, so either may be a shelf and no true minimum.", "top_above_the_reactants_eV": {"rev-vdW-DF2": 0.26, "r²SCAN+rVV10": 0.23, "optB88-vdW": 0.25, "RPBE": 0.57, "range": "0.34 eV, 104% of their mean size (0.03 eV without RPBE)"}, "top_above_the_free_molecule_eV": {"rev-vdW-DF2": -0.58, "r²SCAN+rVV10": -0.79, "optB88-vdW": -0.61, "RPBE": 0.38, "range": "1.17 eV, 198% of their mean size (0.21 eV without RPBE)", "signs": "differ, but only by RPBE's"}, "reaction_energy_eV": {"rev-vdW-DF2": -0.51, "r²SCAN+rVV10": -0.65, "optB88-vdW": -0.46, "RPBE": -0.05, "range": "0.60 eV, 144% of their mean size (0.19 eV without RPBE)", "signs": "agree"}, "rates": {"about": "By transition-state theory, at kT/h over the highest in free energy of the top and the two sides, with no tunnelling, diffusion or count of equivalent paths. Where two fragments meet, a constant is per site, and is to be multiplied by both coverages. The adsorbate's atoms vibrate harmonically on a rigid slab, with imaginary modes and those under 50 cm⁻¹ raised to that, which understates the entropy of what is loosely bound.", "°C": [200, 300, 400], "forward": {"rev-vdW-DF2_zero_point_change_to_the_top_eV": -0.06, "rev-vdW-DF2_prefactor_over_the_top_at_300_°C_per_s": "7.5e+11", "log10_rate_constant_per_s": {"rev-vdW-DF2": [9.7, 10.1, 10.4], "r²SCAN+rVV10": [10.1, 10.4, 10.7], "optB88-vdW": [9.8, 10.2, 10.5], "RPBE": [6.5, 7.4, 8.1], "range": [3.6, 3.0, 2.6], "range_without_RPBE": [0.4, 0.3, 0.3]}}, "backward": {"rev-vdW-DF2_zero_point_change_to_the_top_eV": 0.03, "rev-vdW-DF2_prefactor_over_the_top_at_300_°C_per_s": "4.5e+12", "log10_rate_constant_per_s": {"rev-vdW-DF2": [4.1, 5.6, 6.6], "r²SCAN+rVV10": [3.0, 4.7, 5.9], "optB88-vdW": [4.8, 6.1, 7.1], "RPBE": [5.7, 6.9, 7.8], "range": [2.7, 2.2, 1.9], "range_without_RPBE": [1.8, 1.4, 1.2]}}, "from_the_gas": {"about": "Of an ideal gas that is trapped at every collision, and then either leaves or takes this step, on 15 sites a nm².", "collisions_per_site_and_s_at_10_Pa": [12000.0, 11000.0, 10000.0], "log10_chance_per_collision": {"rev-vdW-DF2": [0.0, -0.1, -0.3], "r²SCAN+rVV10": [0.0, 0.0, 0.0], "optB88-vdW": [0.0, 0.0, -0.2], "RPBE": [-8.5, -7.7, -7.2], "range": [8.5, 7.7, 7.2], "range_without_RPBE": [0.0, 0.1, 0.3]}}}, "in_rev-vdW-DF2": {"apart": {"HCOOH*": "O to 1 Ru", "HCO*": "C to 2 Ru; O to 2 Ru", "OH*": "O to 3 Ru"}, "along_the_path": {"before": {"eV_against_the_top_on_the_structures_mesh": -0.17, "parting_C2–O4_Å": 1.51, "bonded": "O to 1 Ru (×2); C to 1 Ru"}, "top": {"eV_against_the_top_on_the_structures_mesh": 0.0, "parting_C2–O4_Å": 1.95, "bonded": "O to 1 Ru (×2); C to 1 Ru"}, "after": {"eV_against_the_top_on_the_structures_mesh": -0.7, "parting_C2–O4_Å": 3.5, "bonded": "O to 1 Ru; C to 1 Ru; O to 3 Ru"}}, "at_the_top": {"bonds_to_the_slab_Å": {"O1–Ru(s)": [2.1], "C2–Ru(s)": [2.08], "O4–Ru(s)": [2.06]}, "own_bonds_Å": {"O1–C2": 1.28, "C2–H3": 1.11, "O4–H5": 0.98}, "bader_charge_e": -0.72, "bader_charges_e": {"O1": -1.07, "C2": 0.69, "H3": 0.08, "O4": -0.97, "H5": 0.54}, "work_function_eV": {"clean": 5.3, "with_it": 5.07}, "d_band_centre_of_the_bonded_atoms_when_clean_eV": -1.46, "largest_move_of_a_slab_atom_Å": 0.08, "wavenumbers_cm-1": "285i 109 137 205 368 375 418 498 625 764 913 1169 1269 2914 3579", "structure_Å": "O1 0.00 0.00 2.04; C2 0.31 1.24 1.95; H3 0.67 1.74 2.87; O4 -1.42 2.12 2.03; H5 -1.98 1.49 2.53; Ru(s) -0.39 -0.44 0.02; Ru(s) 0.93 1.91 0.08; Ru(s) -1.77 1.95 0.01"}}, "notes": ["No barrier was sought between the gas and its adsorbed state."], "run_times": ["a search for a fragment's poses with the learned potential PET-MAD (69 atoms): 489 s on 16 vCPUs (AMD EPYC).", "a search for a step's saddles with the learned potential PET-MAD (69 atoms): 925 s on 16 vCPUs (AMD EPYC).", "rev-vdW-DF2 search for a saddle and its ends in our DFT code, with the learned potential PET-MAD choosing the steps (69 atoms): 407 s on 16 vCPUs (AMD EPYC).", "rev-vdW-DF2 relaxation of a slab in our DFT code (64 atoms): 29 s on 16 vCPUs (AMD EPYC).", "rev-vdW-DF2 single point on a slab in our DFT code, with a search for lower electronic states, 3 runs (64 to 69 atoms): 16 to 372 s each on 16 vCPUs (AMD EPYC).", "r²SCAN+rVV10 single point on a slab in our DFT code, with a search for lower electronic states, 2 runs (64 to 69 atoms): 130 to 168 s each on 16 vCPUs (AMD EPYC).", "optB88-vdW single point on a slab in our DFT code, with a search for lower electronic states, 2 runs (64 to 69 atoms): 32 to 57 s each on 16 vCPUs (AMD EPYC).", "RPBE single point on a slab in our DFT code, with a search for lower electronic states, 2 runs (64 to 69 atoms): 24 to 47 s each on 16 vCPUs (AMD EPYC).", "searches for saddles and their ends with a learned potential, and not DFT (69 atoms): 22 s on one shared H100.", "rev-vdW-DF2 force constants of an adsorbate by finite differences in our DFT code (69 atoms): 317 s on 16 vCPUs (AMD EPYC)."]}